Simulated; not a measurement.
{"formula": "NaAsF6", "space_group": "Fm-3m", "property": "electronic permittivity and Born charges", "method": {"name": "HSE06 perturbation theory, with the ions held, on the structure from r²SCAN", "program": "dft", "known_error": "In our tests of HSE06 on 19 crystals without moments, the electronic permittivity was typically 2% from the measured one, and at worst 35% too low."}, "notes": ["The indices and the reflectance, at normal incidence, hold well below the gap and above the vibrations, and the polarisability is by Clausius and Mossotti's relation.", "Tensors have x along a and y in the plane of a and b, and a Born tensor is that of the atom at its site's listed position, with a row for each direction of the field.", "The remaining notes are on the crystal's structure and ground state.", "A real form can lie above another if it is made at high pressure or temperature. DFT can also misrank two forms, as r²SCAN puts rutile above anatase, and hcp Co above bcc.", "The gap of a halide in r²SCAN is typically 25 to 35% too narrow, by our tests."], "caution": "Some of these results are doubtful; see the notes after them.", "values": {"electronic_permittivity": 1.68, "refractive_index": 1.3, "principal_refractive_indices": [1.296, 1.296, 1.296], "birefringence": 0.0, "reflectance_below_the_gap": 0.017, "electronic_polarisability_Å3_per_formula_unit": 5.66, "electronic_permittivity_tensor": [[1.68, 0, 0], [0, 1.68, 0], [0, 0, 1.68]], "born_charges_e": [{"site": "Na", "mean": 1.18}, {"site": "As", "mean": 3.78}, {"site": "F", "mean": -0.83, "tensor": [[-1.33, 0, 0], [0, -0.57, 0], [0, 0, -0.57]]}]}, "structure": {"cell": {"a": 8.009}, "sites": [["Na", "4a", 0, 0, 0], ["As", "4b", 0.5, 0.5, 0.5], ["F", "24e", 0.2833, 0, 0]], "relaxed_in": "r²SCAN", "starting_structure": "a calculated one from the Materials Project"}, "ground_state": {"method": "r²SCAN", "program": "dft", "energy_above_hull_meV_per_atom": 10, "magnetic_order": "none"}, "notes_on_the_results": {"notes": ["The structure's stability wasn't tested in HSE06. In r²SCAN a vibration at Γ is imaginary, at 39i cm⁻¹.", "The remaining notes are on the crystal's structure and ground state.", "The crystal lies 10 meV per atom above another structure of this formula, one from the Materials Project in space group R-3."]}, "run_times": {"this_property": ["HSE06 single point (8 atoms, 3×3×3 k-mesh): 6 s on 16 vCPUs (Intel Xeon).", "HSE06 DFPT permittivity and Born charges with their ground state (8 atoms, 3×3×3 k-mesh, further k-points of its own for the field's response): 10 s on 16 vCPUs (AMD EPYC).", "Together these used 4.3 vCPU-minutes."]}}